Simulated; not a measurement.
{"material": "Pm-3m Cu₃Au(100) on P6₃/mmc NiSb(10-11)", "family": "joints between two conductors", "design": {"substrate": "NiSb", "film": "Cu3Au", "fit": 1}, "method": "One abrupt interface between two stoichiometric slabs in vacuum, at 0 K, with the film strained to the substrate. Indices are on the axes of each space group's standard setting. Each crystal was relaxed beforehand in r²SCAN+rVV10 in VASP. The learned potential PET-MAD ranked its faces and endings, and with D3 chose the arrangement, and but for magnetic metals and some other magnets set the film's thinning and inner displacements and each slab's far face, which DFT holds as they are. r²SCAN+rVV10 in our DFT code (PAW, 480 eV, dipole correction) relaxed up to 6 Å on each side of the interface, and the same atoms of each slab alone, for up to three pairs of endings. The values are those of the pair with the highest work of separation less the cost of its two cuts, which is the potential's less what the bare slabs gain in DFT.", "check_against_measurements": {"summary": "The works were compared with published values for 30 pairs. The 6 pairs of solid elements, whose values rest on estimated surface energies, were 0.27 J/m² off (root mean square), but the 24 of a metal on a carbide, nitride or boride, mostly measured as liquid drops and then raised by 28% (the median by which the solid metals' calculated surface energies exceed their liquids' measured surface tensions), were 1.3 J/m² too high on average, and their differences hardly beat predicting none (1.15 against 1.26 J/m²). The work functions of 41 faces, nearly all of elements, were 0.31 eV off, and 0.11 eV too low on average. Works between other compounds, and the distance, are unchecked. About a fifth of the library was added after this comparison: most of its magnets, ordered alloys and semimetals, every crystal of over 24 atoms, and those with Pr, Nd or a noble gas.", "properties": {"work of separation": {"bar": "missed, with an error in a change of 1.18 J/m², against a bar of 0.45 and 1.44 for predicting no change", "least_change_taken_as_resolved": "1.45 J/m²"}, "contact potential": {"bar": "missed, with an error in a change of 0.41 eV, against a bar of 0.30 and 0.82 for predicting no change", "least_change_taken_as_resolved": "0.45 eV"}}}, "warnings": ["Nothing tests how far the two crystals would react in time, or whether this interface could be grown. Other faces, endings or oxygen contents can give very different values."], "caution": "Some of these results are doubtful; see the notes after them.", "substrate": {"formula": "NiSb", "space_group": "P6_3/mmc", "lattice_lengths_A": [3.915, 3.915, 5.102], "face": "(10-11)", "cells_in_the_ending": 1, "outer_planes_before_relaxing": "Ni, NiSb at 1.3 Å, Sb at 1.6 Å, Ni at 2.8 Å", "on_the_relaxed_bare_face": "each element's outermost atom lies at a depth of 0.0 Å for Ni and 0.7 Å for Sb", "bare_work_function_eV": 4.45}, "film": {"formula": "Cu3Au", "space_group": "Pm-3m", "lattice_lengths_A": [3.726, 3.726, 3.726], "face": "(100)", "cells_in_the_ending": 1, "outer_planes_before_relaxing": "Cu₂, CuAu at 1.9 Å", "on_the_relaxed_bare_face": "each element's outermost atom lies at a depth of 0.0 Å for Cu and 1.8 Å for Au", "note": "The lattice lengths are the unstrained crystal's, and the bare levels the strained film's.", "bare_work_function_eV": 4.47}, "fit": "5 cells of Cu₃Au(100) on 3 of NiSb(10-11), with [02-1] along [1-10-1], in 71.9 Å² and 140 atoms; the film is strained by +4.0% and −0.3% in the plane and −2.3% along its normal", "values": {"work_of_separation_J_per_m2": 2.81, "shortest_distance_across_A": 2.29, "contact_potential_eV": 0.02}, "standard_errors": {}, "definitions": {"work_of_separation_J_per_m2": "The energy to part the interface into two relaxed slabs, with the film still strained.", "shortest_distance_across_A": "The shortest distance between an atom of the substrate and one of the film.", "contact_potential_eV": "The film's work function less the substrate's, on the bare faces that join."}, "search": ["the learned potential PET-MAD, with D3's dispersion, relaxed 32 placings of 4 pairs of endings, and has a work of separation of 3.06 J/m² for this one", "NiSb ends, before relaxing and in one cell of its face, in Ni, NiSb at 1.3 Å, Sb at 1.6 Å, Ni at 2.8 Å", "Cu₃Au ends, before relaxing and in one cell of its face, in Cu₂, CuAu at 1.9 Å"], "other_endings": ["in the same DFT with Cu₃Au ending in CuAu, Cu₂ at 1.9 Å, which ranks 0.44 J/m² behind: contact potential +0.38 eV and work of separation 2.37 J/m², with a bare work function of 4.83 eV for Cu₃Au and Cu–Ni nearest across (its joined cell's furthest atom, of Cu, moved 0.76 Å)", "in the same DFT with NiSb ending in NiSb, Sb at 0.5 Å, Ni at 1.6 Å, NiSb at 2.9 Å, which ranks 0.51 J/m² behind: contact potential −0.23 eV and work of separation 2.30 J/m², with a bare work function of 4.70 eV for NiSb and Cu–Sb nearest across (its joined cell's furthest atom, of Cu, moved 0.69 Å)"], "bonding": "shortest distance across 2.29 Å (Cu–Ni, the film's atom first); contacts within 1.17 times their covalent radii and 0.7 Å of both atoms' shortest: Cu–Ni 26.4 per nm² at 2.29–2.90 Å, Cu–Sb 18.1 per nm² at 2.56–3.08 Å", "structure": {"cell_A": [[-5.872, -6.125, 0.0], [5.872, -6.125, 0.0], [0.0, 0.0, 40.32]], "symbols": "Sb Ni Sb Ni Sb Ni Sb Ni Sb Ni Sb Ni Sb Ni Sb Ni Sb Ni Sb Ni Sb Ni Sb Ni Sb Ni Sb Ni Sb Ni Sb Ni Sb Ni Sb Ni Sb Ni Sb Ni Sb Ni Sb Ni Sb Ni Sb Ni Sb Ni Sb Ni Sb Ni Sb Ni Sb Ni Sb Ni Cu Au Cu Cu Cu Au Cu Cu Cu Au Cu Cu Cu Au Cu Cu Cu Au Cu Cu Cu Au Cu Cu Cu Au Cu Cu Cu Au Cu Cu Cu Au Cu Cu Cu Au Cu Cu Cu Au Cu Cu Cu Au Cu Cu Cu Au Cu Cu Cu Au Cu Cu Cu Au Cu Cu Cu Au Cu Cu Cu Au Cu Cu Cu Au Cu Cu Cu Au Cu Cu Cu Au Cu Cu", "substrate_atoms": 60, "positions_from_the_learned_potential_A": [[-0.0, -0.81, 6.83], [-0.0, -5.31, 7.3], [-1.96, -3.72, 7.29], [3.91, -7.51, 8.51], [-0.0, -5.18, 9.73], [-1.96, -3.51, 9.91], [-0.0, -1.8, 10.12], [-1.96, -5.63, 11.35], [-1.96, -3.32, 12.5], [-0.0, -1.63, 12.74], [-0.0, -6.07, 12.98], [-0.0, -3.75, 14.15], [0.02, -1.44, 15.32], [0.01, -5.89, 15.54], [-1.95, -4.21, 15.77], [3.95, -8.0, 16.92], [0.05, -5.68, 18.1], [-1.85, -3.95, 18.31], [-0.01, -2.2, 18.75], [-1.87, -6.01, 19.59], [-1.96, -6.94, 6.83], [3.91, -5.31, 7.3], [1.96, -3.72, 7.29], [-3.92, -7.51, 8.51], [3.91, -5.18, 9.73], [1.96, -3.51, 9.91], [-1.96, -7.93, 10.12], [1.96, -5.63, 11.35], [1.96, -3.32, 12.5], [-1.96, -7.75, 12.74], [3.91, -6.07, 12.98], [-1.96, -9.88, 14.15], [-1.98, -7.57, 15.33], [3.91, -5.88, 15.55], [1.95, -4.17, 15.83], [-3.93, -8.01, 17.01], [3.9, -5.64, 18.13], [1.95, -3.98, 18.5], [-1.93, -8.47, 18.69], [1.98, -6.45, 19.45], [1.95, -6.94, 6.83], [-3.92, -5.31, 7.3], [-0.0, -9.85, 7.29], [-0.0, -7.51, 8.51], [-3.92, -5.18, 9.73], [-0.0, -9.63, 9.91], [1.95, -7.93, 10.12], [-0.0, -11.75, 11.35], [0.0, -9.44, 12.5], [1.96, -7.75, 12.74], [-3.91, -6.07, 12.98], [1.96, -9.88, 14.15], [1.96, -7.56, 15.29], [-3.91, -5.89, 15.57], [-0.0, -10.33, 15.77], [-0.02, -8.03, 16.91], [-3.96, -5.7, 18.2], [-0.01, -10.17, 18.38], [1.97, -8.63, 18.42], [5.41, -6.09, 20.07], [-3.74, -6.88, 33.35], [-2.56, -9.34, 33.49], [1.55, -2.59, 31.68], [-1.98, -7.5, 31.67], [-3.73, -6.89, 29.87], [-2.56, -9.34, 29.85], [1.55, -2.6, 28.06], [-1.97, -7.5, 28.06], [-3.73, -6.89, 26.24], [-2.56, -9.34, 26.24], [1.47, -2.68, 24.45], [-1.9, -7.49, 24.49], [-3.71, -6.98, 22.98], [-2.55, -9.44, 22.79], [1.67, -2.83, 20.77], [-1.97, -7.7, 21.16], [4.48, -5.66, 33.35], [-0.21, -1.99, 33.49], [3.9, -7.49, 31.68], [-5.5, -6.27, 31.67], [4.49, -5.66, 29.87], [-0.21, -1.99, 29.85], [3.9, -7.5, 28.06], [-5.49, -6.28, 28.06], [4.49, -5.66, 26.24], [-0.21, -1.99, 26.24], [3.94, -7.48, 24.39], [-5.54, -6.26, 24.42], [4.57, -5.7, 22.55], [-0.16, -1.92, 22.43], [3.74, -7.8, 20.66], [-4.09, -6.44, 20.74], [-2.56, -3.21, 33.35], [-1.39, -5.66, 33.49], [-3.15, -5.04, 31.68], [-0.8, -3.82, 31.67], [-2.56, -3.21, 29.87], [-1.38, -5.66, 29.85], [-3.15, -5.05, 28.06], [-0.8, -3.82, 28.06], [-2.56, -3.21, 26.24], [-1.38, -5.66, 26.24], [-3.17, -4.99, 24.46], [-0.82, -3.79, 24.38], [-2.56, -3.11, 22.69], [-1.56, -5.54, 22.56], [-3.09, -4.17, 20.53], [-0.67, -3.91, 20.66], [-0.21, -8.11, 33.35], [0.96, -10.56, 33.49], [-0.8, -9.94, 31.68], [1.55, -8.72, 31.67], [-0.21, -8.11, 29.87], [0.96, -10.56, 29.85], [-0.8, -9.95, 28.06], [1.55, -8.73, 28.06], [-0.21, -8.11, 26.24], [0.96, -10.56, 26.24], [-0.72, -10.0, 24.43], [1.58, -8.71, 24.42], [-0.19, -8.11, 22.81], [1.03, -10.63, 22.49], [-0.76, -9.86, 20.78], [1.26, -8.48, 20.88], [0.96, -4.43, 33.35], [2.14, -6.89, 33.49], [0.38, -6.27, 31.68], [2.72, -5.05, 31.67], [0.96, -4.44, 29.87], [2.14, -6.89, 29.85], [0.38, -6.28, 28.06], [2.73, -5.05, 28.06], [0.96, -4.44, 26.24], [2.14, -6.89, 26.24], [0.36, -6.21, 24.38], [2.73, -5.11, 24.48], [0.92, -4.43, 22.61], [2.17, -6.79, 22.57], [0.19, -6.26, 20.93], [2.97, -4.92, 20.83]], "relaxed_positions_A": [[-0.0, -0.81, 6.83], [-0.0, -5.31, 7.3], [-1.96, -3.72, 7.29], [3.91, -7.51, 8.51], [-0.0, -5.18, 9.73], [-1.96, -3.51, 9.91], [-0.0, -1.8, 10.12], [-1.96, -5.63, 11.35], [-1.96, -3.32, 12.5], [0.0, -1.63, 12.74], [0.0, -6.07, 12.98], [0.0, -3.75, 14.15], [0.0, -1.45, 15.34], [0.01, -5.9, 15.54], [-1.95, -4.21, 15.79], [3.94, -8.01, 16.95], [0.03, -5.71, 18.14], [-1.9, -4.0, 18.31], [-0.02, -2.25, 18.77], [-1.9, -6.04, 19.62], [-1.96, -6.94, 6.83], [3.91, -5.31, 7.3], [1.96, -3.72, 7.29], [-3.92, -7.51, 8.51], [3.91, -5.18, 9.73], [1.96, -3.51, 9.91], [-1.96, -7.93, 10.12], [1.96, -5.63, 11.35], [1.96, -3.32, 12.5], [-1.96, -7.75, 12.74], [3.91, -6.07, 12.98], [-1.96, -9.88, 14.15], [-1.99, -7.57, 15.35], [3.9, -5.89, 15.56], [1.95, -4.17, 15.83], [-3.94, -8.03, 17.02], [3.89, -5.67, 18.15], [1.94, -4.0, 18.48], [-1.95, -8.48, 18.73], [1.98, -6.46, 19.44], [1.95, -6.94, 6.83], [-3.92, -5.31, 7.3], [-0.0, -9.85, 7.29], [-0.0, -7.51, 8.51], [-3.92, -5.18, 9.73], [-0.0, -9.63, 9.91], [1.95, -7.93, 10.12], [-0.0, -11.75, 11.35], [0.0, -9.44, 12.5], [1.96, -7.75, 12.74], [-3.91, -6.07, 12.98], [1.96, -9.88, 14.15], [1.96, -7.58, 15.32], [-3.93, -5.89, 15.59], [-0.01, -10.33, 15.77], [-0.03, -8.05, 16.92], [-4.01, -5.76, 18.28], [-0.04, -10.18, 18.37], [1.95, -8.65, 18.47], [5.49, -6.09, 20.0], [-3.72, -6.89, 33.43], [-2.54, -9.34, 33.57], [1.57, -2.6, 31.76], [-1.96, -7.51, 31.75], [-3.72, -6.89, 29.95], [-2.54, -9.34, 29.94], [1.57, -2.61, 28.14], [-1.95, -7.51, 28.14], [-3.72, -6.89, 26.32], [-2.54, -9.34, 26.32], [1.5, -2.69, 24.52], [-1.88, -7.51, 24.56], [-3.68, -7.0, 23.05], [-2.53, -9.46, 22.82], [1.68, -2.84, 20.78], [-1.93, -7.71, 21.2], [4.5, -5.67, 33.43], [-0.19, -1.99, 33.57], [3.92, -7.5, 31.76], [-5.48, -6.28, 31.75], [4.5, -5.67, 29.95], [-0.19, -1.99, 29.94], [3.92, -7.51, 28.14], [-5.48, -6.28, 28.14], [4.51, -5.67, 26.32], [-0.19, -1.99, 26.32], [3.96, -7.48, 24.45], [-5.53, -6.27, 24.49], [4.6, -5.71, 22.55], [-0.13, -1.93, 22.48], [3.76, -7.7, 20.74], [-4.07, -6.44, 20.83], [-2.54, -3.22, 33.43], [-1.37, -5.67, 33.57], [-3.13, -5.05, 31.76], [-0.78, -3.83, 31.75], [-2.54, -3.22, 29.95], [-1.37, -5.67, 29.94], [-3.13, -5.06, 28.14], [-0.78, -3.83, 28.14], [-2.54, -3.22, 26.32], [-1.37, -5.67, 26.32], [-3.16, -5.0, 24.54], [-0.8, -3.79, 24.46], [-2.53, -3.1, 22.73], [-1.55, -5.55, 22.62], [-3.08, -4.16, 20.57], [-0.68, -3.89, 20.72], [-0.2, -8.12, 33.43], [0.98, -10.57, 33.57], [-0.78, -9.95, 31.76], [1.56, -8.73, 31.75], [-0.19, -8.12, 29.95], [0.98, -10.57, 29.94], [-0.78, -9.96, 28.14], [1.57, -8.73, 28.14], [-0.19, -8.12, 26.32], [0.98, -10.57, 26.32], [-0.71, -10.02, 24.5], [1.6, -8.72, 24.49], [-0.18, -8.12, 22.85], [1.07, -10.62, 22.55], [-0.72, -9.9, 20.82], [1.28, -8.47, 20.93], [0.98, -4.44, 33.43], [2.15, -6.89, 33.57], [0.4, -6.28, 31.76], [2.74, -5.05, 31.75], [0.98, -4.44, 29.95], [2.16, -6.89, 29.94], [0.4, -6.28, 28.14], [2.74, -5.06, 28.14], [0.98, -4.44, 26.32], [2.16, -6.89, 26.32], [0.37, -6.21, 24.46], [2.75, -5.11, 24.55], [0.93, -4.43, 22.66], [2.18, -6.79, 22.65], [0.2, -6.24, 20.97], [2.96, -4.95, 20.86]], "largest_force_eV_per_A": 0.034}, "notes_on_the_results": {"warnings": ["The joined cell has rearranged, moving an atom of Cu in Cu₃Au by 1.4 Å, and another search could end elsewhere."]}, "run_times": ["structure search with the learned potential PET-MAD and D3 (140 atoms): 442 s on 16 vCPUs (AMD EPYC).", "r²SCAN+rVV10 relaxation of a slab in our DFT code, 7 runs (60 to 140 atoms): 77 to 612 s each on 16 vCPUs (Intel Xeon).", "r²SCAN+rVV10 single point of a slab in our DFT code, 7 runs (60 to 140 atoms): 82 to 894 s each on 16 vCPUs (Intel Xeon)."]}